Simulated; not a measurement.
{"film": "amorphous Ga₂O₃", "defect": "one added H", "method": "Plane-wave PAW DFT in VASP 6.6.1, with the potentials In_d, Ga_d_GW, Zn, O and H, at 450 eV, in a periodic amorphous cell of about 72 metal atoms, made self-consistent at the one k-point (¼, ¼, ¼). Each run begins with a rough one in PBEsol, which in a charged cell gives a BRMIX warning, as it starts from neutral atoms. Every run is a single point at a structure that r²SCAN relaxed in our DFT code, in a cell that a learned potential had quenched. A defect's structure is a minimum from a search about one site. It needn't be the lowest there, nor its charge the stable one. The cell has one defect for about 100 O, and a uniform background cancels any charge. Its O are matched to the perfect film's by the least movement, which also names any vacant site, and a distance from the defect is from the nearest of that site and its H. r²SCAN and LAK are meta-GGAs, and HSE06 is a screened hybrid. A shift is a core electron's binding energy, as XPS sees it, less its element's mean in the perfect cell. An initial-state shift has no hole, and is that of the depth of r²SCAN's 1s level, for the metals too. A shift with the hole comes from the cost in total energy of taking an electron from one atom's O 1s, In 3d, Ga 2p or Zn 2p shell and out of the cell, while the valence electrons relax, without spin, and the atoms and the other core electrons are held. That cost less the 1s level's depth is set against its mean over eight O, or two atoms of that metal, drawn at random from the perfect cell, and the difference is added to the initial-state shift. A defect's cell is aligned with the perfect one on the levels of the half of the atoms that lie furthest from the defect. The atoms described are any hydroxyl's O, the nearest metal to any H on metal and, where electrons are trapped, the nearby metal or pair of metals whose spheres gain most s electrons in r²SCAN. Beside an H, those must also match the metals that hold the electrons in our DFT code. If that leaves no O or no metal, the most changed one is added, which is that within 4 Å whose 1s level the defect moves most, up or down. In, Ga and Zn count as bonded to O within 2.65, 2.35 and 2.5 Å, and to H within 2.45, 2.2 and 2.25, and H to O within 1.3.", "film's_making": "The film is modelled by 8 cubic, periodic and stoichiometric cells of 180 atoms, with no surface and no hydrogen of their own. A learned potential cooled each from a melt, at 10 K/ps from 1,900 to 700 K, at no pressure. r²SCAN relaxed the cells to zero pressure, though a cube keeps a shear stress of about 1 GPa, and aged them: it put a vacancy (neutral, and +2) or a proton at each O, or a hydride beside each metal atom, relaxed, undid that and relaxed again, and kept any form that was over 0.04 eV lower with no O–O or metal–metal bond. A wider search can still find lower ones. A sputtered or ALD film isn't made so, and its structure may differ.", "known_errors": "An initial-state shift can have the wrong sign beside a defect: in our first 450 or so defects, r²SCAN's hole added 0.4 to 1.0 eV at a hydroxyl, and took 0.3 to 1.0 eV from a metal with trapped electrons, 0.2 ± 0.1 from a hydride's metal and 0.1 ± 0.2 from an O beside a vacancy. Beside a charged defect that was alone, with no free carriers, the shifts would be roughly 0.2 eV higher for each positive charge and lower for each negative one, which can be 100% of them, and that isn't added. The few drawn atoms leave the zero of the shifts with a hole unsure by about 0.04 eV, or 8% of a shift of 0.5 eV. In five defects' cells, a cutoff of 600 eV or four k-points moved r²SCAN's shifts by at most 0.01 eV, or 2% of their mean size. Between gases, such shifts were within about 5% of those of PySCF with all electrons, though each metal had only two or three gases. No larger cell was tried, and no second code has repeated a film.", "lab_check": "Against hydroxyls' measured O 1s shifts in eight crystalline hydroxides and oxyhydroxides, r²SCAN's were 14% (0.16 eV) off on average, mostly too small, which passes our bar of 25%. LAK's and HSE06's were 12% off. In amorphous InGaZnO₄, ZnGa₂O₄ and ZnAl₂O₄, seven separations of O 1s from a metal's line, less the same in that metal's own oxide, were 92% (0.23 eV) off in r²SCAN, which misses that bar, though the sources themselves scatter by 0.1 to 0.3 eV. The shifts of metal–metal bonds in GaSe and InSe had the right sign and were 33% too small, but are too few for a test. No shift at a vacancy or a hydride was checked.", "series": "XPS shifts: added H atoms in amorphous Ga₂O₃", "cell": {"name": "cell 1, site 107", "atoms_with_no_defect": "Ga72 O108", "side_Å": 12.95, "film's_density_g/cm³": 5.26}, "charge": "−1", "hydrogen_is": "H on metal", "atoms_within_4_Å_of_the_defect_or_described_below,_by_their_numbers_in_this_cell,_xyz_in_Å": "H 180: 0.00 0.00 0.00; Ga 9: 0.80 1.26 0.44; O 142: -1.47 -1.73 0.23; Ga 15: -0.02 -1.91 1.52; Ga 38: -0.40 -2.25 -1.18; O 84: -0.33 2.54 -0.55; O 107: 2.54 0.65 -0.08; O 143: 1.18 -2.35 -0.14; O 99: 0.39 1.61 2.25; O 100: 0.16 -1.18 -2.54; O 76: 1.37 -0.96 2.29; O 138: -2.35 0.18 -1.62; Ga 44: 2.61 -1.17 -0.32; Ga 51: -1.97 1.84 -1.02; Ga 34: -2.91 -0.52 0.20; O 91: -2.59 1.36 0.71; O 171: -1.04 -1.08 2.85; Ga 52: 0.33 0.17 3.46; O 90: -0.74 1.34 -3.69", "about_this_form": ["This form is a minimum in r²SCAN, but not in HSE06. Relaxing it in HSE06 in our DFT code led to another structure, with a move of 0.7 Å. All values here, HSE06's included, are at r²SCAN's structure.", "This form came from a search for H on metal, which usually isn't the lowest at this charge: in r²SCAN a hydroxyl beside a metal–metal bond is often lower."], "atoms": [{"line": "O 1s of atom 99", "is": "the most changed O within 4 Å", "neighbours_(and_how_many_O_each_metal_has)": "Ga at 1.89 Å (5 O), Ga at 1.89 Å (3 O), Ga at 1.92 Å (6 O)", "from_the_defect_Å": 2.79, "in_the_perfect_film": "Ga at 1.87 Å (4 O), Ga at 1.89 Å (5 O), Ga at 1.95 Å (6 O)", "moved_from_there_Å": 0.1, "initial-state_shift_in_r²SCAN_eV": -0.42, "of_which_the_change_from_the_perfect_film_eV": -0.28, "shift_with_the_hole_eV": {"r²SCAN": -0.45, "LAK": -0.43, "HSE06": -0.47}}, {"line": "Ga 2p of atom 9", "is": "the nearest metal to an H on metal", "neighbours": "O at 1.89, 1.92 and 1.97 Å; H at 1.55 Å; nearest metal Ga at 3.12 Å", "from_the_defect_Å": 1.55, "in_the_perfect_film": "O at 1.77, 1.87, 1.90 and 2.00 Å; nearest metal Ga at 2.91 Å", "moved_from_there_Å": 0.5, "initial-state_shift_in_r²SCAN_eV": -0.16, "of_which_the_change_from_the_perfect_film_eV": -0.34, "shift_with_the_hole_eV": {"r²SCAN": -0.3, "LAK": -0.27, "HSE06": -0.34}}], "other_atoms_within_4_Å": {"columns": "the atom (and its neighbours), its distance from the defect in Å, its initial-state shift in r²SCAN, and the change in that from the perfect film, in eV", "rows": ["O 142 (Ga3) 2.28 -0.11 -0.17", "Ga 15 (5 O) 2.44 -0.18 0.06", "Ga 38 (4 O) 2.57 0.20 0.08", "O 84 (Ga3) 2.62 0.07 -0.23", "O 107 (Ga3, was Ga2) 2.63 -0.42 0.22", "O 143 (Ga4) 2.63 0.54 0.16", "O 100 (Ga3) 2.81 0.17 0.07", "O 76 (Ga3) 2.84 -0.40 -0.08", "O 138 (Ga3) 2.86 -0.58 0.00", "Ga 44 (4 O) 2.87 0.09 0.10", "Ga 51 (4 O) 2.88 -0.06 -0.01", "Ga 34 (5 O) 2.96 -0.16 -0.06", "O 91 (Ga3) 3.01 0.09 -0.03", "O 171 (Ga3) 3.22 -0.18 -0.01", "Ga 52 (5 O) 3.48 -0.31 -0.07", "O 90 (Ga3) 4.00 0.52 0.06"]}, "initial-state_shifts_in_r²SCAN_of_the_cell's_108_O": {"mean_change_from_the_perfect_film_of_the_11_within_4_Å_eV": -0.03, "greatest_eV": {"here": 0.78, "at_the_same_sites_in_the_perfect_film": 0.75}, "number_over_+0.8_eV": {"here": 0, "at_the_same_sites_in_the_perfect_film": 0}}, "rough_addition_to_the_shifts_beside_the_defect_if_it_were_alone,_with_no_background_or_free_carriers,_as_a_point_charge_in_the_film's_calculated_static_permittivity_eV": -0.23, "mean_seconds_for_one_hole_on_16_vCPUs,_with_the_last_two_starting_from_r²SCAN's_orbitals": {"the start in PBEsol": 270, "r²SCAN": 350, "LAK": 332, "HSE06": 2364}, "run_times": ["r²SCAN ground state, with core levels and field gradients, in VASP, 2 runs (180 to 181 atoms): 492 to 783 s each on 16 vCPUs (AMD EPYC).", "single points with a core hole in r²SCAN, then LAK, then HSE06, in VASP, 2 runs (181 atoms): 2,093 to 4,542 s each on 16 vCPUs (AMD EPYC).", "LAK ground state, with core levels and field gradients, in VASP (181 atoms): 722 s on 16 vCPUs (AMD EPYC).", "HSE06 ground state, with core levels and field gradients, in VASP (181 atoms): 3,150 s on 16 vCPUs (AMD EPYC)."]}